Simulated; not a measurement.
{"formula": "Ca2Cu5Ga5", "space_group": "Pmmm", "property": "optical response and colour of a metal", "method": {"name": "r²SCAN", "program": "dft", "known_error": "In our tests on 21 metals, its reflectance near 633 nm missed the measured one by 4 percentage points in the median, but by 19 to 28 in copper, TiN and AuAl₂, and in an earlier test by 38 in VN."}, "notes": ["The spectrum is that of independent particles, without local fields or spin–orbit coupling. The free electrons' damping isn't calculated, but taken as 0.1 eV. The transitions between bands are smeared by 0.1 eV, and their lifetimes, which would smooth peaks and dips, are left out.", "A reflectance is a flat surface's at normal incidence, and the colour is that of its mirror reflection in daylight. They and ε are means over polarisations. The film is free-standing and has that mean ε, and the sunlight is AM1.5G. The sphere is far smaller than the wavelength, and a value for a range is a mean over photon energy.", "r²SCAN puts the filled d bands of Cu too high, so any transitions from them begin too low, in a true metal by some tenths of an eV.", "The lowest plasmon is taken as the first energy at which ε₁ rises through zero with an ε₂ under 2, or under 5 if that zero is sharp. The strongest peak of energy loss can lie far higher. Over 8 eV ε₁ often grazes zero, so the plasmon can be many eV wide, and another zero could have counted. Its energy hasn't been tested against measurement."], "structure": {"cell": {"a": 3.999, "b": 5.246, "c": 9.329}, "sites": [["Ca", "1a", 0, 0, 0], ["Ca", "1g", 0, 0.5, 0.5], ["Cu", "1d", 0.5, 0, 0.5], ["Cu", "4v", 0.5, 0.2471, 0.2518], ["Ga", "1f", 0.5, 0.5, 0], ["Ga", "2q", 0, 0, 0.3344], ["Ga", "2r", 0, 0.5, 0.1857]], "relaxed_in": "r²SCAN", "starting_structure": "a calculated one from the Alexandria database"}, "values": {"unscreened_plasma_energy_of_free_electrons_eV": 5.24, "least_unscreened_plasma_energy_over_polarisations_eV": 4.56, "polarisation_of_plasmon_and_onset": "along a", "lowest_plasmon_eV": 13.55, "interband_onset_eV": null, "reflectance_percent": {"450 nm": 59, "550 nm": 59, "633 nm": 59, "650 nm": 60}, "permittivity_at_633_nm": {"ε1": -6.1, "ε2": 17}, "interband_ε2": {"0.5 eV": 91, "0.75 eV": 54, "1 eV": 35, "1.25 eV": 25, "1.5 eV": 21, "2 eV": 17, "3 eV": 10, "5 eV": 6.8}, "plasmonic_quality_−ε1/ε2_at_633_nm": 0.35, "colour_CIELAB": {"L*": 82, "a*": 0, "b*": 0, "C*": 0}, "sunlight_absorbed_by_an_opaque_piece_percent": 32, "daylight_through_a_10_nm_film_percent": 24, "width_of_hyperbolic_range_eV": 0.0, "absorption_of_a_small_sphere_in_water_um2_per_um3": {"400 to 700 nm": 18, "700 to 1350 nm": 4.8}, "mean_interband_ε2_from_800_to_2500_nm": 41}, "ground_state": {"method": "r²SCAN", "program": "dft", "energy_above_hull_meV_per_atom": 52, "magnetic_order": "none"}, "notes_on_the_results": {"notes": ["The free electrons' plasma energy is 5.24 eV (6.3 along a, 4.6 along b and 4.7 along c). The plasmon is given for light polarised along a, where the crystal conducts best. With the transitions between bands, the lowest plasmon lies at 13.55 eV, where that polarisation's ε₁ rises through zero and ε₂, with the free electrons' part, is 0.58.", "For light polarised along a, the ε₂ of the transitions between bands is already over 1 at 0.3 eV, the lowest energy that is looked at, so no onset is given. A clear window, in which it stays under 1 just above the plasmon, is looked for only where the plasmon lies under 5 eV.", "At 633 nm, by axis, ε is −2.5 + 21i along a, −4.7 + 12i along b and −11 + 18i along c. Depending on the polarisation, it reflects 57% along a, 55% along b and 66% along c, a contrast of 11 points.", "The absorption of a small sphere of it in water has no strong, clear peak between 0.5 and 5 eV, but rises to 77 μm² per μm³ by 5 eV. The sphere's plasmon needs ε₁ near −3.5 and a small ε₂.", "From 4.04 eV to 4.17 eV, ε₁ is negative for one polarisation and positive for another. But to count as hyperbolic it has to be larger in size than ε₂ in both, and no such range is 0.05 eV wide. Within that stretch it comes nearest at 4.12 eV, where ε is −4.6 + 8.9i along a, 0.16 + 8.6i along b and −1.5 + 7.3i along c."]}, "run_times": {"this_property": ["r²SCAN single point with independent-particle optics (12 atoms, 288 k-points, 144-point k-mesh for the optics, 161 bands, k·p interpolation between the k-points): 2.1 min on 4 vCPUs (AMD EPYC)."]}}